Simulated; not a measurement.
{"formula": "AgIrF6", "space_group": "R-3", "property": "Bader charges", "method": {"name": "r²SCAN, with Bader's analysis of the density", "program": "our DFT code", "known_error": "In our tests on over 100 crystals, our DFT code's and VASP's mean charges of an element differed by 0.01 e in the median, and by about 0.3 e at most, in perchlorates, where our DFT code's match a calculation with all the electrons."}, "notes": ["A Bader charge is not an oxidation state: in a salt it's usually smaller, and in an alloy it also counts how the atoms share the space.", "Our own script averages the atoms' charges, and gives any maximum of the density on a bond between two like atoms of a non-metal or metalloid to those atoms.", "The values leave out spin–orbit coupling.", "The remaining notes are on the crystal's structure and ground state.", "The ground state's two gaps alone don't show whether spin–orbit coupling has inverted the bands.", "The magnetic orders were compared without spin–orbit coupling, which is strong on Ir, and can change which is lowest.", "r²SCAN can choose the wrong magnetic order, or give one to a crystal that really has none."], "caution": "The crystal's structure or ground state is in some doubt; see the notes after the results.", "structure": {"cell": {"a": 5.176, "c": 15.009}, "sites": [["Ag", "3a", 0, 0, 0], ["Ir", "3b", 0, 0, 0.5], ["F", "18f", 0.0232, 0.3099, 0.4263]], "relaxed_in": "r²SCAN", "starting_structure": "a calculated one, made by putting other elements into a structure from the Materials Project or the Crystallography Open Database and relaxing it with the learned potential PET-OMat"}, "values": {"mean_charges_e": {"Ag": 1.0, "Ir": 2.44, "F": -0.57}, "mean_basin_volumes_Å3": {"Ag": 18.3, "Ir": 11.2, "F": 14.4}}, "ground_state": {"method": "r²SCAN", "program": "our DFT code", "energy_above_hull_meV_per_atom": 0, "magnetic_order": "antiferromagnetic"}, "notes_on_the_results": {"notes": ["The remaining notes are on the crystal's structure and ground state.", "In its magnetic order, a distortion strains the crystal by up to 1.6% and shifts atoms by up to 0.04 Å, which is averaged out in the structure that is given.", "Without a U, the gap in r²SCAN of a compound with moments on an open d shell can be several times too narrow."]}, "run_times": {"this_property": ["Our DFT code, r²SCAN single point with Bader charges (16 atoms, 400 k-points, spin-polarised): 83 s on 16 vCPUs (AMD EPYC)."]}}